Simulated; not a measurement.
{"formula": "Ni2Ge3O8", "space_group": "C2/m", "property": "Bader charges", "method": {"name": "r²SCAN+U (U = 2.4 eV on Ni), with Bader's analysis of the density", "program": "our DFT code", "known_error": "In our tests on over 100 crystals, our DFT code's and VASP's mean charges of an element differed by 0.01 e in the median, and by about 0.3 e at most, in perchlorates, where our DFT code's match a calculation with all the electrons."}, "notes": ["A Bader charge is not an oxidation state: in a salt it's usually smaller, and in an alloy it also counts how the atoms share the space.", "Our own script averages the atoms' charges, and gives any maximum of the density on a bond between two like atoms of a non-metal or metalloid to those atoms.", "The remaining notes are on the crystal's structure and ground state.", "In our tests on oxides of divalent Mn or Ni, the gap in r²SCAN with a U was mostly too narrow, by up to 1.8 eV.", "r²SCAN+U can choose the wrong magnetic order, or give one to a crystal that really has none."], "values": {"mean_charges_e": {"Ni": 1.37, "Ge": 2.51, "O": -1.28}, "mean_basin_volumes_Å3": {"Ni": 9.8, "Ge": 6.1, "O": 11.9}}, "structure": {"cell": {"a": 9.603, "b": 5.705, "c": 4.893, "beta": 97.6}, "sites": [["Ni", "4i", 0.2898, 0, 0.9388], ["Ge", "2a", 0, 0, 0], ["Ge", "4h", 0, 0.2592, 0.5], ["O", "4i", 0.1002, 0, 0.3523], ["O", "4i", 0.3939, 0, 0.6176], ["O", "8j", 0.1152, 0.2269, 0.853]], "relaxed_in": "r²SCAN+U (U = 2.4 eV on Ni)", "starting_structure": "a calculated one from the Alexandria database"}, "ground_state": {"method": "r²SCAN+U", "program": "our DFT code", "energy_above_hull_meV_per_atom": 78, "magnetic_order": "antiferromagnetic"}, "run_times": {"this_property": ["Our DFT code, r²SCAN+U single point with Bader charges (26 atoms, 144 k-points, spin-polarised): 54 s on 16 vCPUs (AMD EPYC)."]}}